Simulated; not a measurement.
{"formula": "Mg2ZnS3", "space_group": "Cc", "property": "point defect", "of": {"defect": "Eu on Zn's site"}, "method": {"name": "r²SCAN supercell at one k-point, searched from several starting structures in PBEsol, corrected for its size, and set against HSE06's band edges", "program": "VASP 6.6.1, with our DFT code for the band edges and the permittivity, and pydefect 0.10.1 for the correction", "known_error": "Levels of a 4f shell weren't checked against measurement, but in r²SCAN Eu's lay 1.1 and 2.9 eV nearer the valence band, in two crystals, than an empirical model of spectra puts them; formation energies were 0.5 eV off for Schottky and Frenkel pairs, nearly all in halides, and a like calculation of neutral oxygen vacancies was 0.8 eV off."}, "notes": ["Charges from +1 to −1 were calculated, in a supercell of 48 atoms whose images lie 10.4 Å apart. There, at one mean-value k-point, away from Γ, VASP relaxed eleven defect structures with PBEsol, and then, with r²SCAN, the best at each charge that the defect held. A relaxation stops, often at its first step in the second functional, once it is predicted to gain under 4 meV more in the first or 8 meV in the second, and that gain is counted. One that runs out of steps may have up to 50 meV left. The size correction (after Kumagai and Oba) uses a static permittivity of 7.0.", "Where Eu has a partly filled d or f shell, its levels are less sure, since r²SCAN misplaces such a shell. Spin–orbit coupling is left out, though it is strong in the f shell of Eu.", "Each charge's spin was set by Hund's rule. Only the nearest neighbours are listed, so longer bonds may be left out. HSE06 often makes so wide a gap too narrow, by a few tenths of an eV or, in the widest, by over 2 eV, so levels may lie further from one edge or both than is given, and one just inside the true gap may be missed. The edges' error also passes into the formation energies of charged states, and of those with a shallow or localised carrier.", "The remaining notes are on the crystal's structure and ground state.", "The gap in r²SCAN is typically 20 to 30% too narrow, by our tests."], "caution": "Some of these results are doubtful; see the notes after them.", "values": {"host_band_gap_eV": 4.1, "stable_charges": [1, 0], "transition_levels": [{"charges": "+1/0", "above_valence_band_eV": 1.28, "below_conduction_band_eV": 2.82}], "formation_energy_with_fermi_level_at_valence_band_top_eV": {"+1": 0.16, "0": 1.44, "-1": 5.99}, "formation_energy_with_fermi_level_in_mid_gap_eV": 1.44, "growth_for_these_energies": {"favours_the_defect": "most", "chemical_potentials_from_elements_at_0_K_eV": {"Eu": -4.22, "Zn": -1.28}, "in_equilibrium_with": ["the phases into which the crystal would decompose, in its place", "solid ZnS from the Materials Project", "solid EuS from the Materials Project"]}, "unpaired_electrons": {"+1": 6, "0": 7}, "capture_of_a_carrier": {"charge_before": 1, "captures": "electron", "zero_phonon_line_eV": 2.82, "relaxation_energy_eV": 0.24, "mean_phonon_energy_meV": 40, "huang_rhys_factor": 6.1, "classical_barrier_to_nonradiative_capture_eV": 6.77, "emission_peak_if_radiative_eV": 2.57, "emission_width_at_300_K_eV": 0.29}}, "structure": {"cell": {"a": 6.821, "b": 11.833, "c": 6.811, "beta": 109.32}, "sites": [["Mg", "4a", 0, 0.0836, 0], ["Mg", "4a", 0.001, 0.2529, 0.5003], ["Zn", "4a", 0.0017, 0.4187, 0.0016], ["S", "4a", 0.3662, 0.4156, 0.1202], ["S", "4a", 0.3795, 0.2439, 0.6211], ["S", "4a", 0.3816, 0.0777, 0.1346]], "relaxed_in": "r²SCAN", "starting_structure": "a calculated one from the Alexandria database"}, "ground_state": {"method": "r²SCAN", "program": "our DFT code", "energy_above_hull_meV_per_atom": 31, "magnetic_order": "none"}, "notes_on_the_results": {"notes": ["Aligned by the mean electrostatic potential, HSE06's valence-band top lies 0.46 eV below r²SCAN's, and its conduction-band bottom 0.05 eV above r²SCAN's, whose gap is 3.59 eV with the supercell's settings. Unless it is said below, a deep level stays put while those edges move, so its depth changes by that edge's shift.", "No negative state was found to be stable in the gap (though the crossing (0/−1) lies only 0.45 eV inside the conduction band).", "At a charge of +1, with six unpaired electrons and 95% of the atoms' spin on one Eu, it has 4 S at 2.67 Å, where Zn had 4 S at 2.35 Å. At a charge of 0, with seven unpaired electrons and 99% of the atoms' spin on one Eu, it has 4 S at 2.75 Å, where Zn had 4 S at 2.35 Å.", "These energies put the crystal 31 meV per atom above its competing phases of other formulas, so it is taken as level with them, which narrows the chemical potentials' range or fixes them.", "At a charge of +1 the defect can capture an electron from the conduction-band bottom, which frees 2.82 eV. The atoms then move, by 1.3 amu^½ Å in mass-weighted distance, and give 0.24 eV to phonons, so the emission peaks at 2.57 eV. Of that relaxation, 0.16 eV is the correction for the cell's size, mostly for the ions' polarisation beyond it. The motion and its forces are only those within the cell. By the forces that set off that motion, the phonons' mean energy is 40 meV, and so the Huang–Rhys factor is 6.1. That makes the band 0.23 eV wide at half its height in the cold, and 0.29 eV at 300 K. The two states' parabolas cross 6.8 eV up, which is the classical barrier to capture without light. Any error in HSE06's gap passes into these energies. Stiff modes rule the phonons' mean energy, so the Huang–Rhys factor is a lower bound. This isn't the light of a transition within Eu's own d or f shells, which wasn't calculated. In our tests in GaN, this method's emission peaks were 0.15 to 0.9 eV too low."]}, "run_times": {"this_property": ["Our DFT code, r²SCAN single point (12 atoms, 36 k-points): 10 s on 4 vCPUs (Intel Xeon Platinum 8488C).", "Our DFT code, HSE06 single point with band energies (12 atoms, 3×3×3 k-mesh, bands at 2 k-points): 57 s on 16 vCPUs (AMD EPYC).", "Our DFT code, r²SCAN single point with band energies (12 atoms, 80 k-points, bands at 4 k-points): 16 s on 4 vCPUs (Intel Xeon 6975P-C).", "Our DFT code, r²SCAN DFPT Γ-point phonons, permittivity and Born charges with their ground state (12 atoms, 36 k-points, further k-points of its own for the field's response): 44 s on 16 vCPUs (AMD EPYC).", "pydefect, finite-size charge corrections, 11 runs: 2 to 3 s each on 4 vCPUs (AMD EPYC), summing to 31 s.", "Its runs, timed or not, include those on the perfect crystal, and any on an element, but not those behind its hull of competing phases."]}}